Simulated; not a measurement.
{"formula": "Ho3Pd2Ga9", "space_group": "Immm", "property": "optical response and colour of a metal", "method": {"name": "r²SCAN", "program": "our DFT code", "known_error": "In our tests on 21 metals, its reflectance near 633 nm missed the measured one by 4 percentage points in the median, but by 19 to 28 in copper, TiN and AuAl₂, and in an earlier test by 38 in VN."}, "notes": ["The spectrum is that of independent particles, without local fields or spin–orbit coupling. The free electrons' damping isn't calculated, but taken as 0.1 eV. The transitions between bands are smeared by 0.1 eV, and their lifetimes, which would smooth peaks and dips, are left out.", "A reflectance is a flat surface's at normal incidence, and the colour is that of its mirror reflection in daylight. They and ε are means over polarisations. The film is free-standing and has that mean ε, and the sunlight is AM1.5G. The sphere is far smaller than the wavelength, and a value for a range is a mean over photon energy.", "The 4f electrons of Ho are held in the core, so every transition from or to them is missing.", "The lowest plasmon is taken as the first energy at which ε₁ rises through zero with an ε₂ under 2, or under 5 if that zero is sharp. The strongest peak of energy loss can lie far higher. Over 8 eV ε₁ often grazes zero, so the plasmon can be many eV wide, and another zero could have counted. Its energy hasn't been tested against measurement.", "The remaining notes are on the crystal's structure and ground state.", "Ho is calculated as trivalent, with its 4f electrons held in the core, so their moment and levels are left out. Its PAW file is pslibrary's, regenerated with an added f projector that was set by agreement with VASP."], "values": {"unscreened_plasma_energy_of_free_electrons_eV": 2.88, "least_unscreened_plasma_energy_over_polarisations_eV": 2.59, "polarisation_of_plasmon_and_onset": "along a", "lowest_plasmon_eV": 14.69, "interband_onset_eV": null, "reflectance_percent": {"450 nm": 58, "550 nm": 61, "633 nm": 63, "650 nm": 63}, "permittivity_at_633_nm": {"ε1": 0.69, "ε2": 36}, "interband_ε2": {"0.5 eV": 64, "0.75 eV": 42, "1 eV": 32, "1.25 eV": 33, "1.5 eV": 34, "2 eV": 34, "3 eV": 18, "5 eV": 8.3}, "colour_CIELAB": {"L*": 83, "a*": 0, "b*": 3, "C*": 3}, "sunlight_absorbed_by_an_opaque_piece_percent": 40, "daylight_through_a_10_nm_film_percent": 14, "width_of_hyperbolic_range_eV": 0.0, "absorption_of_a_small_sphere_in_water_um2_per_um3": {"400 to 700 nm": 11, "700 to 1350 nm": 3.5}, "mean_interband_ε2_from_800_to_2500_nm": 39}, "structure": {"cell": {"a": 4.237, "b": 9.408, "c": 12.438}, "sites": [["Ho", "2a", 0, 0, 0], ["Ho", "4i", 0, 0, 0.3023], ["Pd", "4h", 0, 0.1877, 0.5], ["Ga", "2d", 0.5, 0, 0.5], ["Ga", "8l", 0, 0.2811, 0.1382], ["Ga", "8l", 0, 0.3674, 0.3435]], "relaxed_in": "r²SCAN", "starting_structure": "a calculated one from the Materials Project"}, "ground_state": {"method": "r²SCAN", "program": "our DFT code", "energy_above_hull_meV_per_atom": 0, "magnetic_order_without_4f_moments": "none"}, "notes_on_the_results": {"notes": ["The free electrons' plasma energy is 2.88 eV (3.2 along a, 2.6 along b and 2.8 along c). The plasmon is given for light polarised along a, where the crystal conducts best. That polarisation's ε₁ first rises through zero at 0.96 eV, but with an ε₂ of 30 that is too damped to count as a plasmon. The lowest zero that is sharp, or has little loss, is the plasmon at 14.69 eV.", "Up to 8 eV, the mean ε₂ of the transitions between bands has a local peak of 39 at 1.8 eV. For light polarised along a, the ε₂ of the transitions between bands is already over 1 at 0.3 eV, the lowest energy that is looked at, so no onset is given. A clear window, in which it stays under 1 just above the plasmon, is looked for only where the plasmon lies under 5 eV.", "At 633 nm, by axis, ε is 2.0 + 32i along a, −11 + 35i along b and 11 + 40i along c. Depending on the polarisation, it reflects 60% along a, 68% along b and 61% along c, a contrast of 8 points.", "The absorption of a small sphere of it in water has no strong, clear peak between 0.5 and 5 eV, but rises to 64 μm² per μm³ by 5 eV. The sphere's plasmon needs ε₁ near −3.5 and a small ε₂.", "From 0.3 eV, the lowest energy that is looked at, to 0.95 eV, ε₁ is negative for one polarisation and positive for another, and that is the widest of several such stretches. But to count as hyperbolic it has to be larger in size than ε₂ in both, and no such range is 0.05 eV wide. Within that stretch it comes nearest at 0.65 eV, where ε is −17 + 57i along a, 17 + 57i along b and 13 + 44i along c."]}, "run_times": {"this_property": ["Our DFT code, r²SCAN single point with independent-particle optics (14 atoms, 288 k-points, 98 empty bands): 97 min on 4 vCPUs (AMD EPYC)."]}}